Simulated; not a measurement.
{"formula": "PtSe2", "space_group": "R-3m", "property": "dielectric response", "method": {"name": "r²SCAN perturbation theory for the field, and r²SCAN+rVV10 finite displacements for the vibrations, at 0 K", "program": "dft"}, "notes": ["In our tests on crystals that have gaps under 1.5 eV and no Pb or Bi, the electronic permittivity was up to 40% off.", "The indices and the reflectance, at normal incidence, hold well below the gap and above the vibrations, and the polarisability is by Clausius and Mossotti's relation. A single permittivity is a mean over directions, and the single index and the reflectance follow from the mean electronic permittivity. The principal indices are listed lowest first, and the birefringence is their spread.", "Tensors have x along a and y in the plane of a and b, and a Born tensor is that of the atom at its site's listed position, with a row for each direction of the field.", "The listed frequencies are harmonic, at Γ and transverse, with each degenerate set given once. Stability away from Γ wasn't calculated.", "The values leave out spin–orbit coupling."], "caution": "Some of these results are doubtful; see the notes after them.", "values": {"static_permittivity": 15.1, "electronic_permittivity": 14.4, "ionic_permittivity": 0.68, "refractive_index": 3.8, "principal_refractive_indices": [3.012, 4.135, 4.135], "birefringence": 1.123, "reflectance_below_the_gap": 0.34, "electronic_polarisability_Å3_per_formula_unit": 13.3, "static_permittivity_tensor": [[18.1, 0, 0], [0, 18.1, 0], [0, 0, 9.07]], "electronic_permittivity_tensor": [[17.1, 0, 0], [0, 17.1, 0], [0, 0, 9.07]], "born_charges_e": [{"site": "Pt", "mean": 1.64, "tensor": [[2.47, 0, 0], [0, 2.47, 0], [0, 0, -0.02]]}, {"site": "Se", "mean": -0.82, "tensor": [[-1.23, 0, 0], [0, -1.23, 0], [0, 0, 0.01]]}], "infrared_active_frequencies_cm-1": [222, 231], "permittivity_that_each_adds": [0.68, 0.0], "other_optical_frequencies_cm-1": [178, 210], "highest_polar_longitudinal_frequency_cm-1": 231}, "structure": {"cell": {"a": 3.692, "c": 17.276}, "sites": [["Pt", "3a", 0, 0, 0], ["Se", "6c", 0, 0, 0.2568]], "relaxed_in": "r²SCAN+rVV10", "starting_structure": "a calculated one from the Open Quantum Materials Database"}, "ground_state": {"method": "r²SCAN+rVV10", "program": "dft", "energy_above_hull_meV_per_atom": 10, "magnetic_order": "none"}, "notes_on_the_results": {"notes": ["The least direct gap is only 0.91 eV in r²SCAN, whose gaps are usually too narrow, so the electronic permittivity and the figures that follow from it may be too large. In our tests r²SCAN's ε∞ was 7% above measurement in GaAs, but 29% in Cu₂O, whose band edge has d states.", "Of the 0.68 that the ions add to the mean permittivity, 0.68 comes from the vibration at 222 cm⁻¹ (kinetic energy 55% Se and 45% Pt). The polar vibrations' mean frequency, weighted by what each adds and taken over inverse squares, is 222 cm⁻¹.", "The lowest optical vibration's kinetic energy is 100% Se, and the highest one's 55% Se and 45% Pt.", "The structure's symmetry forbids piezoelectricity.", "The remaining notes are on the crystal's structure and ground state.", "The crystal lies 10 meV per atom above another structure of this formula, a measured one (COD 1539198) in space group P-3m1.", "In r²SCAN+rVV10, a gap as narrow as this crystal's is often half the real one, or less."], "on_the_method": {"known_error": "In our tests against measurements, in r²SCAN, electronic permittivities over 5, in transition metals' compounds, were typically 16% too high (12 crystals), and static ones under 20 in those compounds were 13% off (10, mostly measured at room temperature)."}}, "run_times": {"this_property": ["r²SCAN+rVV10 finite-difference Γ-point phonons with their ground state (3 atoms, 338 k-points): 10 s on 16 vCPUs (AMD EPYC).", "r²SCAN DFPT permittivity and Born charges with their ground state (3 atoms, 338 k-points, 1,728-point k-mesh for the density and further k-points of its own for the field's response): 81 s on 4 vCPUs (AMD EPYC).", "Together these used 8.1 vCPU-minutes."]}}